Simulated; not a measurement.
{"formula": "C6H16Cl4MnN2", "space_group": "P2_1/m", "property": "relaxed structure and formation energy", "method": {"name": "r²SCAN+rVV10", "program": "dft", "known_error": "On molecular and organic crystals with hydrogen in our tests, none with a Hubbard U, it put 14 formation energies 0.1 eV per atom below their measured enthalpies, and made volumes 5% too small, on average. Its competing phases and elements may have used any of our builds. Put on one zero, their energies agreed within 0.13 meV per atom in nine of ten, but about one magnetic run in fifty ended in another state."}, "notes": ["The hull is built from a list of measured and predicted phases of these elements, in the same method. Most of those were relaxed by a learned potential and then loosely by DFT, which in a few left the potential's cell as it was.", "In our tests the cohesive energies of 22 transition metals missed by 0.4 eV per atom on average, and a compound carries its elements' errors in proportion.", "The formation energy leaves out zero-point energy, which matters with so much hydrogen, and in our tests those of compounds rich in N–H bonds lay 0.06 to 0.19 eV per atom below their measured enthalpies.", "The cohesive energy is relative to free atoms, and not to free molecules.", "An organic compound can lie far above the hull and still keep, since its bonds change only over high barriers.", "The groups are judged by their atoms' distances, and leave out bonds to metals.", "A label such as H1 counts that element's sites, in the structure's order.", "The formation energy is relative to N₂ molecules, H₂ molecules, antiferromagnetic δ-Mn (lower in r²SCAN+rVV10 than its usual form), graphite and Cl₂ molecules.", "Our list of phases has no other structure of this formula, so none was compared.", "Its gap is called direct or indirect in the zone of the magnetic cell, which is twice as large as the crystal's primitive cell and folds its bands.", "Without a U, the gap in r²SCAN+rVV10 of a compound with moments on an open d shell can be several times too narrow.", "r²SCAN+rVV10 can choose the wrong magnetic order, or give one to a crystal that really has none."], "values": {"formation_energy_eV_per_atom": -0.451, "energy_above_hull_meV_per_atom": 104, "cohesive_energy_eV_per_atom": 3.97, "band_gap_eV": 4.12, "gap_is_direct": false, "least_direct_gap_eV": 4.13, "density_g_per_cm3": 1.79, "volume_Å3_per_atom": 10.01, "magnetic_order": "antiferromagnetic", "kind_of_order_is_decided_in_this_method": true, "net_moment_μB_per_formula_unit": 0.0, "covalent_groups_of_non_metals_per_formula_unit": {"C6H16N2": 1}, "dimensions_of_bonding": 0, "is_polar": false, "nearest_neighbours_Å": {"N–H": 1.04, "H–C": 1.09, "Mn–Cl": 2.32}, "neighbours": {"N": "1 H at 1.04 Å and 3 C (2 at 1.49 and 1 at 1.50 Å)", "H1": "1 N at 1.04 Å, facing 1 Cl at 2.50 Å (N–H···Cl 136°)", "H2, H3, H4, H5, H6, H7 and H8": "1 C at 1.09 Å", "Mn": "4 Cl (2 at 2.32, 1 at 2.38 and 1 at 2.39 Å) [MnCl₄ tetrahedron, angles 102 to 119°]", "C1 and C3": "2 H at 1.09 Å (109 to 110° apart), 1 N at 1.49 to 1.50 Å and 1 C at 1.51 Å (N–C–C 111°)", "C2": "3 H at 1.09 Å and 1 N at 1.49 Å", "Cl1, Cl2 and Cl3": "1 Mn at 2.32 to 2.39 Å"}, "lowest_mixture_of_other_formulas": [{"formula": "CH4", "space_group": "I-43m", "share_of_atoms": 0.345, "formation_energy_eV_per_atom": -0.258, "structure_is_from": "the Materials Project"}, {"formula": "NH4MnCl3", "space_group": "P2_1/c", "share_of_atoms": 0.31, "formation_energy_eV_per_atom": -1.03, "structure_is_from": "Alexandria"}, {"formula": "NH4Cl", "space_group": "P-43m", "share_of_atoms": 0.207, "formation_energy_eV_per_atom": -0.706, "structure_is_from": "the Materials Project"}, {"formula": "C", "share_of_atoms": 0.138}], "energy_above_that_mixture_meV_per_atom": 104}, "measured": ["Measured at an unlisted temperature: a = 6.112 Å, b = 14.502 Å, c = 6.945 Å and β = 90.48° (Pan et al., Chemical Communications, 2021; COD 7128436). The relaxed volume is 5.7% smaller. In the measured cell, the relaxed fractional coordinates put every atom but H within 0.11 Å of its measured place, and every H within 0.23 Å. A measured place of H is often rough, above all where it was found with X-rays, which hardly see H and put it too near the atom that it is bonded to.", "Measured: volume 10.61 Å³/atom (296 K, diffraction)."], "structure": {"cell": {"a": 5.931, "b": 14.277, "c": 6.855, "beta": 90.11}, "sites": [["N", "4f", 0.0422, 0.081, 0.3762], ["H", "4f", 0.0317, 0.6339, 0.5425], ["H", "4f", 0.0017, 0.1596, 0.1183], ["H", "4f", 0.0487, 0.042, 0.7697], ["H", "4f", 0.2134, 0.07, 0.1093], ["H", "4f", 0.2657, 0.544, 0.7572], ["H", "4f", 0.2678, 0.1742, 0.2421], ["H", "4f", 0.3061, 0.5141, 0.3977], ["H", "4f", 0.3435, 0.0912, 0.5358], ["Mn", "2e", 0.5379, 0.25, 0.7397], ["C", "4f", 0.1319, 0.5092, 0.6754], ["C", "4f", 0.1376, 0.1251, 0.1972], ["C", "4f", 0.2249, 0.0364, 0.4946], ["Cl", "2e", 0.1369, 0.25, 0.7055], ["Cl", "2e", 0.6577, 0.25, 0.4077], ["Cl", "4f", 0.3796, 0.6095, 0.105]], "relaxed_in": "r²SCAN+rVV10", "before_relaxation": {"source": "a measured one from the Crystallography Open Database", "space_group": "P2_1/m", "cell": {"a": 6.112, "b": 14.502, "c": 6.945, "beta": 90.48}, "sites": [["N", "4f", 0.0475, 0.0799, 0.3801], ["H", "4f", 0.0166, 0.6247, 0.5481], ["H", "4f", 0.0319, 0.1524, 0.129], ["H", "4f", 0.0594, 0.036, 0.7571], ["H", "4f", 0.2174, 0.0778, 0.1288], ["H", "4f", 0.2387, 0.5413, 0.749], ["H", "4f", 0.25, 0.1699, 0.2436], ["H", "4f", 0.2935, 0.5128, 0.4245], ["H", "4f", 0.3282, 0.0789, 0.5407], ["Mn", "2e", 0.544, 0.25, 0.7438], ["C", "4f", 0.1238, 0.5109, 0.6758], ["C", "4f", 0.1456, 0.124, 0.2044], ["C", "4f", 0.2201, 0.0336, 0.5009], ["Cl", "2e", 0.1528, 0.25, 0.7031], ["Cl", "2e", 0.6703, 0.25, 0.4179], ["Cl", "4f", 0.3741, 0.6101, 0.1061]]}}, "notes_on_the_results": {"notes": ["DFT reaches this structure both by itself and after a learned potential has taken the relaxation's first steps. No distortion of lower symmetry was looked for, except any that an order of spins or orbitals brings, so the crystal may be unstable against one.", "Its volume ends 6% smaller than in the measured structure from which it began. The calculation leaves out thermal and zero-point expansion.", "The strongest bonds, judged by their lengths, form separate C₆H₁₆N₂ and MnCl₄ groups, and the shortest contact between those is H–H at 2.16 Å. That joins two of one kind of part, and not parts of different kinds. Between atoms other than H it is N–Cl at 3.33 Å.", "The relaxed crystal is itself among the listed phases, and the Materials Project or the COD lists a sample in its space group."]}, "run_times": {"relaxation_and_ground_state": ["The learned potential PET-OMat, first guess at the structure, which DFT may not use (58 atoms): 25 s on 4 vCPUs (AMD EPYC).", "r²SCAN+rVV10 single point, 17 runs (spin-polarised): from 12 s (58 atoms, 16 k-points, light settings) to 23 s (116 atoms, 12 k-points, light settings) on 16 vCPUs (AMD EPYC), summing to 4.6 min.", "r²SCAN+rVV10 relaxation, 5 runs (spin-polarised): from 11 s (58 atoms, 16 k-points, 2 steps) to 52 s (116 atoms, 32 k-points, 4 steps) on 16 vCPUs (AMD EPYC), summing to 2.7 min.", "r²SCAN+rVV10 single point with band energies, 2 runs (116 atoms, 32 k-points, spin-polarised): 2.3 min (bands at 69 k-points) and 2.4 min (bands at 63 k-points) on 16 vCPUs (AMD EPYC).", "Together these used 3.2 vCPU-hours."]}}